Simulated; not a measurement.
{"formula": "Fe2Pt2O7", "space_group": "Fd-3m", "property": "electric field gradients and quadrupole couplings", "method": {"name": "r²SCAN+U (U = 2.5 eV on Fe)", "program": "dft", "known_error": "In our tests on 74 crystals, none a known magnet or with a U, 83 quadrupole couplings lay typically 10% from the measured ones, but small ones can be far off, and in four salts with nearly degenerate d orbitals Fe's Mössbauer splittings were mostly 1.6 to 3 times too large."}, "notes": ["The gradients are for atoms at rest. Vzz is the tensor's principal value of largest size. A coupling is the size of eQVzz/h, for the isotope's tabulated quadrupole moment Q (Stone, IAEA, INDC(NDS)-0833, 2021). A site's number counts its element's sites in the structure's order.", "Spin–orbit coupling is left out, which can move the gradients at and beside Pt. In our tests it moved some heavy elements' by next to nothing, and Bi's in Bi₂Se₃ by over half.", "The remaining notes are on the crystal's structure and ground state.", "In our tests on oxides, the gap in r²SCAN with a U missed measured ones by 0.5 eV on average, and was about as often too wide as too narrow.", "r²SCAN+U can choose the wrong magnetic order, or give one to a crystal that really has none."], "values": {"sites": {"Fe": {"Vzz_1e21_V_per_m2": -3.91, "asymmetry": 0.05}, "Pt": {"Vzz_1e21_V_per_m2": null}, "O1": {"Vzz_1e21_V_per_m2": 0.67, "asymmetry": 0.0, "Vzz_axis": "along ⟨100⟩", "isotope": "17O", "quadrupole_coupling_size_MHz": 0.416, "highest_NQR_line_MHz": 0.125}, "O2": {"Vzz_1e21_V_per_m2": -9.98, "asymmetry": 0.62, "Vzz_axis": "along ⟨110⟩", "isotope": "17O", "quadrupole_coupling_size_MHz": 6.18, "highest_NQR_line_MHz": 1.74}}}, "structure": {"origin_choice": 2, "cell": {"a": 9.713}, "sites": [["Fe", "16c", 0, 0, 0], ["Pt", "16d", 0.5, 0.5, 0.5], ["O", "8a", 0.125, 0.125, 0.125], ["O", "48f", 0.3978, 0.125, 0.125]], "relaxed_in": "r²SCAN+U (U = 2.5 eV on Fe)", "starting_structure": "a calculated one from the Alexandria database"}, "ground_state": {"method": "r²SCAN+U", "program": "dft", "energy_above_hull_meV_per_atom": 54, "magnetic_order": "antiferromagnetic"}, "notes_on_the_results": {"notes": ["In 10²¹ V/m², Vzz comes out as +5.29 (asymmetry 0.01) at Pt. That isn't given as a value, since it's what is left of large parts that cancel, on which our codes have disagreed.", "By Löwdin's projections, O1's p orbital along the axis of Vzz holds 1.72 electrons, and the two across it 1.73 each on average; O2's p orbital along the axis of Vzz holds 1.82 electrons, and the two across it 1.58 each on average. These counts move charge from anions to cations, so they compare only between sites with like neighbours, and to about 0.03 electron. In our tests such counts followed large changes of a gradient, but not always those of about 10%.", "The structure's symmetry would allow no gradient at O1, but the magnetic order, or a distortion too slight to be shown, breaks that symmetry.", "The gradients are those of the magnetic state, whose order, uneven filling of the orbitals or slight distortion can give a site a gradient or an asymmetry that the structure's symmetry forbids. Where it makes a site's atoms differ, the largest is given. Vzz runs from −9.98 to −9.56 at O2. An NQR line leaves out the hyperfine field of that order, which would split it."]}, "run_times": {"this_property": ["r²SCAN+U single point with electric field gradients (22 atoms, 6×6×6 k-mesh, spin-polarised): 33 s on 16 vCPUs (AMD EPYC).", "r²SCAN+U single point (22 atoms, 6×6×6 k-mesh, spin-polarised): 42 s on 16 vCPUs (AMD EPYC).", "Together these used 20 vCPU-minutes."]}}